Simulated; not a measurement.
{"series": "Ions by the loss of H from MH3Me, in the gas", "what_changes": "the central atom, M", "about": "These values are gathered from the members' own records, and the series may have further members that aren't given here. A pair of members is compared in the methods that have both. The methods disagree on it if two put it in opposite orders, each by more than any stated margin, and it's otherwise too close to tell if one is within that margin. Signs are counted likewise. A percentage is null where the mean size is within the margin. Agreement between methods doesn't show that they're right.", "quantities": [{"quantity": "the threshold at 0 K of dissociative attachment, with the electron on what is lost, in eV", "methods_and_checks": ["A threshold is the least energy that an electron has to bring for the parts at rest, with no barrier or resonance calculated, and a negative one means that the step gives out energy. Single points in PySCF, in a triple-zeta basis with diffuse functions (quadruple zeta for CCSD(T)), on ωB97X-D3(BJ) structures, with a shared spin–orbit shift and, unless the value is vertical, zero-point energy. A member may never have been made. Each ion has the lowest form that any start reached. Other isomers weren't searched for, and may lie lower. Thresholds of attachment aren't checked against measurements."], "members": [{"member": "e⁻ + SiH3Me → SiH2Me + H⁻", "ωB97M-V": 3.2, "PBE0-D3(BJ)": 3.15, "r²SCAN-D4": 3.06, "B2GP-PLYP-D3(BJ)": 3.34, "CCSD(T)": 3.21}, {"member": "e⁻ + GeH3Me → GeH2Me + H⁻", "ωB97M-V": 2.81, "PBE0-D3(BJ)": 2.88, "r²SCAN-D4": 2.8, "B2GP-PLYP-D3(BJ)": 3.03, "CCSD(T)": 2.91}, {"member": "e⁻ + SnH3Me → SnH2Me + H⁻", "ωB97M-V": 2.46, "PBE0-D3(BJ)": 2.53, "r²SCAN-D4": 2.44, "B2GP-PLYP-D3(BJ)": 2.65, "CCSD(T)": 2.52}], "agreement": {"margin": 0.05, "all methods": {"on_each_member's_sign": {"agree": 3, "disagree": 0}, "on_each_pair's_order": {"agree": 3, "disagree": 0}}, "PBE0-D3(BJ) against ωB97M-V": {"on_each_member's_sign": {"agree": 3, "disagree": 0}, "on_each_pair's_order": {"agree": 3, "disagree": 0}, "mean_difference": 0.03, "mean_absolute_difference_as_percent_of_the_mean_size": 2.2, "mean_absolute_difference_in_changes_between_members_as_percent_of_their_mean_size": 16.2}, "r²SCAN-D4 against ωB97M-V": {"on_each_member's_sign": {"agree": 3, "disagree": 0}, "on_each_pair's_order": {"agree": 3, "disagree": 0}, "mean_difference": -0.0567, "mean_absolute_difference_as_percent_of_the_mean_size": 2.0, "mean_absolute_difference_in_changes_between_members_as_percent_of_their_mean_size": 17.6}, "B2GP-PLYP-D3(BJ) against ωB97M-V": {"on_each_member's_sign": {"agree": 3, "disagree": 0}, "on_each_pair's_order": {"agree": 3, "disagree": 0}, "mean_difference": 0.183, "mean_absolute_difference_as_percent_of_the_mean_size": 6.5, "mean_absolute_difference_in_changes_between_members_as_percent_of_their_mean_size": 10.8}, "CCSD(T) against ωB97M-V": {"on_each_member's_sign": {"agree": 3, "disagree": 0}, "on_each_pair's_order": {"agree": 3, "disagree": 0}, "mean_difference": 0.0567, "mean_absolute_difference_as_percent_of_the_mean_size": 2.0, "mean_absolute_difference_in_changes_between_members_as_percent_of_their_mean_size": 12.2}}}, {"quantity": "the threshold at 0 K of dissociative ionisation, in eV", "methods_and_checks": ["A threshold is the least energy that an electron has to bring for the parts at rest, with no barrier or resonance calculated, and a negative one means that the step gives out energy. Single points in PySCF, in a triple-zeta basis with diffuse functions (quadruple zeta for CCSD(T)), on ωB97X-D3(BJ) structures, with a shared spin–orbit shift and, unless the value is vertical, zero-point energy. A member may never have been made. Each ion has the lowest form that any start reached. Other isomers weren't searched for, and may lie lower. The check that follows covers only the members that are marked as within it. On 16 measured thresholds of dissociative ionisation (of halomethanes, three hydrides and three carbonyls), ωB97M-V is off by a mean of 0.25 eV (2.1%), which passes the limit of 3% that was set beforehand, as do its trends."], "members": [{"member": "e⁻ + SiH3Me → SiH2Me⁺ + H + 2 e⁻", "ωB97M-V": 11.17, "PBE0-D3(BJ)": 11.16, "r²SCAN-D4": 11.25, "B2GP-PLYP-D3(BJ)": 11.13, "CCSD(T)": 11.29}, {"member": "e⁻ + GeH3Me → GeH2Me⁺ + H + 2 e⁻", "ωB97M-V": 10.81, "PBE0-D3(BJ)": 10.78, "r²SCAN-D4": 10.92, "B2GP-PLYP-D3(BJ)": 10.78, "CCSD(T)": 10.95}, {"member": "e⁻ + SnH3Me → SnH2Me⁺ + H + 2 e⁻", "ωB97M-V": 10.3, "PBE0-D3(BJ)": 10.22, "r²SCAN-D4": 10.33, "B2GP-PLYP-D3(BJ)": 10.22, "CCSD(T)": 10.37}], "agreement": {"margin": 0.05, "all methods": {"on_each_member's_sign": {"agree": 3, "disagree": 0}, "on_each_pair's_order": {"agree": 3, "disagree": 0}}, "PBE0-D3(BJ) against ωB97M-V": {"on_each_member's_sign": {"agree": 3, "disagree": 0}, "on_each_pair's_order": {"agree": 3, "disagree": 0}, "mean_difference": -0.04, "mean_absolute_difference_as_percent_of_the_mean_size": 0.4, "mean_absolute_difference_in_changes_between_members_as_percent_of_their_mean_size": 8.0}, "r²SCAN-D4 against ωB97M-V": {"on_each_member's_sign": {"agree": 3, "disagree": 0}, "on_each_pair's_order": {"agree": 3, "disagree": 0}, "mean_difference": 0.0733, "mean_absolute_difference_as_percent_of_the_mean_size": 0.7, "mean_absolute_difference_in_changes_between_members_as_percent_of_their_mean_size": 9.2}, "B2GP-PLYP-D3(BJ) against ωB97M-V": {"on_each_member's_sign": {"agree": 3, "disagree": 0}, "on_each_pair's_order": {"agree": 3, "disagree": 0}, "mean_difference": -0.05, "mean_absolute_difference_as_percent_of_the_mean_size": 0.5, "mean_absolute_difference_in_changes_between_members_as_percent_of_their_mean_size": 5.7}, "CCSD(T) against ωB97M-V": {"on_each_member's_sign": {"agree": 3, "disagree": 0}, "on_each_pair's_order": {"agree": 3, "disagree": 0}, "mean_difference": 0.11, "mean_absolute_difference_as_percent_of_the_mean_size": 1.0, "mean_absolute_difference_in_changes_between_members_as_percent_of_their_mean_size": 8.0}}}, {"quantity": "the threshold at 0 K of dissociative attachment, with the electron on what remains, in eV", "methods_and_checks": ["A threshold is the least energy that an electron has to bring for the parts at rest, with no barrier or resonance calculated, and a negative one means that the step gives out energy. Single points in PySCF, in a triple-zeta basis with diffuse functions (quadruple zeta for CCSD(T)), on ωB97X-D3(BJ) structures, with a shared spin–orbit shift and, unless the value is vertical, zero-point energy. A member may never have been made. Each ion has the lowest form that any start reached. Other isomers weren't searched for, and may lie lower. Thresholds of attachment aren't checked against measurements."], "members": [{"member": "e⁻ + SiH3Me → SiH2Me⁻ + H", "ωB97M-V": 2.79, "PBE0-D3(BJ)": 2.72, "r²SCAN-D4": 2.77, "B2GP-PLYP-D3(BJ)": 2.86, "CCSD(T)": 2.81}, {"member": "e⁻ + GeH3Me → GeH2Me⁻ + H", "ωB97M-V": 2.16, "PBE0-D3(BJ)": 2.14, "r²SCAN-D4": 2.14, "B2GP-PLYP-D3(BJ)": 2.21, "CCSD(T)": 2.22}, {"member": "e⁻ + SnH3Me → SnH2Me⁻ + H", "ωB97M-V": 1.53, "PBE0-D3(BJ)": 1.46, "r²SCAN-D4": 1.44, "B2GP-PLYP-D3(BJ)": 1.48, "CCSD(T)": 1.5}], "agreement": {"margin": 0.05, "all methods": {"on_each_member's_sign": {"agree": 3, "disagree": 0}, "on_each_pair's_order": {"agree": 3, "disagree": 0}}, "PBE0-D3(BJ) against ωB97M-V": {"on_each_member's_sign": {"agree": 3, "disagree": 0}, "on_each_pair's_order": {"agree": 3, "disagree": 0}, "mean_difference": -0.0533, "mean_absolute_difference_as_percent_of_the_mean_size": 2.5, "mean_absolute_difference_in_changes_between_members_as_percent_of_their_mean_size": 4.0}, "r²SCAN-D4 against ωB97M-V": {"on_each_member's_sign": {"agree": 3, "disagree": 0}, "on_each_pair's_order": {"agree": 3, "disagree": 0}, "mean_difference": -0.0433, "mean_absolute_difference_as_percent_of_the_mean_size": 2.0, "mean_absolute_difference_in_changes_between_members_as_percent_of_their_mean_size": 5.6}, "B2GP-PLYP-D3(BJ) against ωB97M-V": {"on_each_member's_sign": {"agree": 3, "disagree": 0}, "on_each_pair's_order": {"agree": 3, "disagree": 0}, "mean_difference": 0.0233, "mean_absolute_difference_as_percent_of_the_mean_size": 2.6, "mean_absolute_difference_in_changes_between_members_as_percent_of_their_mean_size": 9.5}, "CCSD(T) against ωB97M-V": {"on_each_member's_sign": {"agree": 3, "disagree": 0}, "on_each_pair's_order": {"agree": 3, "disagree": 0}, "mean_difference": 0.0167, "mean_absolute_difference_as_percent_of_the_mean_size": 1.7, "mean_absolute_difference_in_changes_between_members_as_percent_of_their_mean_size": 7.1}}}]}